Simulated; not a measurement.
{"series": "Capture at the (+3/+2) level of defects on a site of N in wurtzite AlN", "what_changes": "the atom that is put in", "about": "These values are gathered from the members' own records, and the series may have further members that aren't given here. A pair of members is compared in the methods that have both. The methods disagree on it if two put it in opposite orders, each by more than any stated margin, and it's otherwise too close to tell if one is within that margin. Signs are counted likewise. A percentage is null where the mean size is within the margin. Agreement between methods doesn't show that they're right.", "quantities": [{"quantity": "the level above the valence band, in eV"}, {"quantity": "the mean of the two charges' relaxation energies, in eV", "methods_and_checks": ["DFT, in supercells of 120 to 224 sites, with the screened hybrid HSE06, r²SCAN with 1/ε∞ of exact exchange (DD-r²SCAN), the middle-range hybrid HISS and plain r²SCAN. Each has its own band edges and its own curves, along the line between the two charges' minima. A small v is a vacancy. These missed their lab check: 20 in HSE06, mostly in GaN, were too large by 0.17 eV on average (53% of their mean), as an offset and not a factor, though changes within a host were good to 28%."], "members": [{"member": "v_N", "HSE06": 1.17, "DD-r²SCAN": 1.22, "HISS": 1.27, "r²SCAN": 1.1}, {"member": "C_N", "note": "+3 is never the stable charge. +2 is never the stable charge. Its own record has further notes.", "HSE06": 1.34, "DD-r²SCAN": 1.45, "HISS": 1.54, "r²SCAN": 1.17}, {"member": "Al_N", "note": "+3 is never the stable charge. Its own record has further notes.", "HSE06": 0.84, "DD-r²SCAN": 0.88, "HISS": 0.91, "r²SCAN": 0.83}, {"member": "Si_N", "note": "+3 is never the stable charge. Its own record has further notes.", "HSE06": 1.91, "DD-r²SCAN": 1.99, "HISS": 2.13, "r²SCAN": 1.77}, {"member": "P_N", "note": "Its own record has further notes.", "HSE06": 0.82, "DD-r²SCAN": 0.89, "HISS": 0.94, "r²SCAN": 0.73}, {"member": "Ge_N", "note": "+3 is never the stable charge. Its own record has further notes.", "HSE06": 1.8, "DD-r²SCAN": 1.92, "r²SCAN": 1.67}, {"member": "As_N", "note": "Its own record has further notes.", "HSE06": 1.86, "DD-r²SCAN": 1.95, "HISS": 2.13, "r²SCAN": 1.63}, {"member": "Sb_N", "note": "Its own record has further notes.", "HSE06": 0.67, "DD-r²SCAN": 0.7, "HISS": 0.73, "r²SCAN": 0.62}]}, {"quantity": "the classical barrier to capturing an electron, in eV, where the level is in the gap and the curves give one under 2.5", "methods_and_checks": ["DFT, in supercells of 120 to 224 sites, with the screened hybrid HSE06, r²SCAN with 1/ε∞ of exact exchange (DD-r²SCAN), the middle-range hybrid HISS and plain r²SCAN. Each has its own band edges and its own curves, along the line between the two charges' minima. A small v is a vacancy. These missed their lab check: half of 16 in HSE06 were 0.12 to 2.3 eV where the measured activation energy is under 0.09, so a high one doesn't show that the real capture is slow."], "members": [{"member": "v_N", "note": "HSE06's is over 2.5."}, {"member": "C_N", "note": "+3 is never the stable charge. +2 is never the stable charge. Its own record has further notes. HSE06's is over 2.5."}, {"member": "Al_N", "note": "+3 is never the stable charge. Its own record has further notes."}, {"member": "Si_N", "note": "+3 is never the stable charge. Its own record has further notes. HSE06's is over 2.5."}, {"member": "P_N", "note": "Its own record has further notes. HSE06's is over 2.5."}, {"member": "Ge_N", "note": "+3 is never the stable charge. Its own record has further notes."}, {"member": "As_N", "note": "Its own record has further notes. HSE06's is over 2.5."}, {"member": "Sb_N", "note": "Its own record has further notes. HSE06's is over 2.5."}]}, {"quantity": "the classical barrier to capturing a hole, in eV, where the level is in the gap and the curves give one under 2.5", "methods_and_checks": ["DFT, in supercells of 120 to 224 sites, with the screened hybrid HSE06, r²SCAN with 1/ε∞ of exact exchange (DD-r²SCAN), the middle-range hybrid HISS and plain r²SCAN. Each has its own band edges and its own curves, along the line between the two charges' minima. A small v is a vacancy. These missed their lab check: half of 16 in HSE06 were 0.12 to 2.3 eV where the measured activation energy is under 0.09, so a high one doesn't show that the real capture is slow."], "members": [{"member": "v_N", "HSE06": 0.02, "DD-r²SCAN": 0.0, "HISS": 0.0}, {"member": "C_N", "note": "+3 is never the stable charge. +2 is never the stable charge. Its own record has further notes.", "DD-r²SCAN": 0.07, "HISS": 0.07}, {"member": "Al_N", "note": "+3 is never the stable charge. Its own record has further notes."}, {"member": "Si_N", "note": "+3 is never the stable charge. Its own record has further notes.", "HSE06": 0.01, "DD-r²SCAN": 0.05, "HISS": 0.01}, {"member": "P_N", "note": "Its own record has further notes.", "HSE06": 0.09, "DD-r²SCAN": 0.0, "HISS": 0.02}, {"member": "Ge_N", "note": "+3 is never the stable charge. Its own record has further notes. DD-r²SCAN's rests on an extended curve.", "HSE06": 0.0, "DD-r²SCAN": 0.06, "HISS": 0.03}, {"member": "As_N", "note": "Its own record has further notes."}, {"member": "Sb_N", "note": "Its own record has further notes.", "HSE06": 0.02, "r²SCAN": 0.02}]}]}